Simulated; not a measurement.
{"formula": "Sr2Mn2O5", "space_group": "Cmmm", "property": "refractive index and optical absorption", "method": {"name": "r²SCAN+U by independent particles, moved to HSE06's gap, without excitons, local fields, phonons or spin–orbit coupling", "program": "dft", "known_error": "We have no test on magnets, and in our tests on 54 other crystals with direct gaps over 1.2 eV, it missed the refractive index measured below the gap by 3% on average."}, "notes": ["In a magnet one shift for all transitions is crude, and those within an ion's own shell, which colour many such crystals, are missing.", "The onsets share the error of HSE06's gap. In our tests on 44 magnetic insulators of 3d metals, HSE06 missed the measured gap, mostly an edge of absorption, by 0.7 eV on average, and was usually too wide.", "The remaining notes are on the crystal's structure and ground state.", "In our tests on oxides, the gap in r²SCAN with a U missed measured ones by 0.5 eV on average, and was about as often too wide as too narrow.", "r²SCAN+U can choose the wrong magnetic order, or give one to a crystal that really has none."], "structure": {"cell": {"a": 7.709, "b": 8.257, "c": 3.65}, "sites": [["Sr", "4e", 0.25, 0.25, 0], ["Mn", "2c", 0.5, 0, 0.5], ["Mn", "2d", 0, 0, 0.5], ["O", "2a", 0, 0, 0], ["O", "4h", 0.257, 0, 0.5], ["O", "4j", 0, 0.2732, 0.5]], "relaxed_in": "r²SCAN+U (U = 1.7 eV on Mn)", "starting_structure": "a calculated one from the Materials Project"}, "values": {"refractive_index_at_long_wavelengths": 2.19, "electronic_permittivity": 4.82, "refractive_index_at_589_nm": 2.35, "refractive_index_at_589_nm_by_polarisation": {"along a": 2.34, "along b": 2.48, "along c": 2.24}, "birefringence_at_long_wavelengths": 0.13, "birefringence_at_589_nm": 0.242, "abbe_number": null, "onset_of_direct_absorption_at_1_per_μm_eV": 2.51, "onset_above_band_gap_eV": 0.38, "onset_of_direct_absorption_at_10_per_μm_eV": 3.09, "direct_absorption_at_589_nm_per_μm": 0, "efficiency_of_an_ideal_solar_cell_0.5_μm_thick_by_direct_absorption_percent": 11.2}, "ground_state": {"method": "r²SCAN+U", "program": "dft", "energy_above_hull_meV_per_atom": 66, "magnetic_order": "antiferromagnetic"}, "notes_on_the_results": {"notes": ["Every transition is moved up by 0.89 eV, which makes the least direct gap 2.16 eV, as in HSE06. The band gap in HSE06 is 2.13 eV, and without phonons nothing is absorbed between the two.", "The transition across r²SCAN+U's least direct gap is forbidden or nearly so: its Kane energy 2|p|²/m is under 0.01 eV. The first transition at that point whose mean Kane energy is 1 eV or more lies 1.32 eV higher.", "Direct absorption that is under 1 per μm, but can still matter in a thick piece, begins at the least direct gap of 2.16 eV.", "Some polarisation reaches 1 per μm at 2.48 eV, and at 2.56 eV all of them do, a spread of 0.08 eV. By axis, it is first reached at 2.52 eV along a, 2.48 eV along b and 2.56 eV along c.", "Up to 9 eV, the mean ε₂, smoothed by 0.1 eV, has peaks of 4.2 at 3.4 eV and 6.7 at 5.8 eV.", "The mean index rises by 0.2030 from 656 to 486 nm, for an Abbe number of 6.7, which doesn't count, since the crystal absorbs at or near those wavelengths.", "Sunlight (AM1.5G) offers 11.9 mA/cm² above the band gap of 2.13 eV, of which a film 500 nm thick on a mirror, with no reflection at its front, absorbs 6.7. With only the radiative loss of a perfect absorber with that gap, a film's efficiency would be 11.2%.", "The remaining notes are on the crystal's structure and ground state.", "The crystal lies 66 meV per atom above another structure of this formula, a measured one (COD 1001352) in space group Pbam."]}, "run_times": {"this_property": ["HSE06 single point with band energies (18 atoms, 3×3×3 k-mesh, bands at 7 k-points, spin-polarised): 24 s on 16 vCPUs (AMD EPYC).", "r²SCAN+U single point with independent-particle optics (18 atoms, 192 k-points, 48-point k-mesh for the optics, 172 bands, k·p interpolation between the k-points, spin-polarised): 45 s on 16 vCPUs (Intel Xeon).", "r²SCAN+U single point with independent-particle optics (18 atoms, 192 k-points, 1 k-point for the optics, 64 empty bands, spin-polarised): 23 s on 16 vCPUs (AMD EPYC).", "Together these used 25 vCPU-minutes."]}}